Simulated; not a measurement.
{"material": "amorphous Tb₀.₆P₀.₄O₁.₉ on Ge₇Sn", "family": "amorphous insulators on silicon, germanium and other cubic channels", "design": {"channel": "Ge7Sn", "host": "Tb", "guest": "P", "share": 0.4, "nitrogen": 0}, "what": "one periodic stack of amorphous Tb₀.₆P₀.₄O₁.₉ and Ge₇Sn(001), with two interfaces", "formula": "Sn12Tb28Ge76O103P18", "method": "A stack is periodic, with two abrupt interfaces on Ge₇Sn(001), and has no native oxide, interlayer, hydrogen or fixed charge. The insulator has just enough extra anions to take the electrons of the faces' cut bonds. The channel is an unstrained, ordered cell of eight atoms, and not a random alloy. The insulator was melted and quenched between the faces by the learned potential PET-MAD, with every mass set to 25 u, under restraints that keep the channel whole, its back bonds free of anions, the anions apart and the film unpolarised. Then r²SCAN relaxed it for up to about eight steps at one k-point, with the channel's inner planes held, and lined up the two sides by the potentials at their atoms. The insulator's edges are medians over 6 cells of the glass alone, which PET-MAD quenched and r²SCAN relaxed. They are from PBE0 with 1/ε∞ of exact exchange, in one snapshot of PET-MAD's zero-point and 300 K vibrations. The channel's edges are HSE06's at r²SCAN's lattice, with the valence edge raised as spin–orbit coupling raises r²SCAN's. The code is our DFT code, but for the channel's lattice and spin–orbit shift and the glass's ε∞, which are VASP's.", "check_against_measurements": {"summary": "This method failed its check, against internal photoemission from one group on 12 channels and photoemission from seven groups on silicon. Between channels, a change in the insulator's conduction edge over the channel's valence edge was 0.68 eV off (root mean square), where 0.5 was allowed and predicting no change gives 0.70. A change of insulator was 0.69 eV off for electrons, against 0.64, and 0.87 for holes, against 0.92. Without silica, both were about twice as far off as predicting no change. Against internal photoemission, the conduction edges of insulators other than silica lay 0.5 eV too low on silicon, on average, and 0.5 eV too high on germanium. Barriers for holes were 0.7 eV too high on average, and Al₂O₃'s and HfO₂'s on silicon 0.9 to 2.3 eV too high. Nine of the alloy channels weren't compared, SiGe among them. The channel's gap, which the barrier for electrons subtracts, is unchecked, as are the density, the permittivity and the bonds.", "properties": {}}, "known_limit": "Where our DFT code holds a lanthanide's 4f shell in the core, it uses pslibrary's PAW files with an added f projector. That projector was set by agreement with VASP, so a repeat in VASP isn't wholly independent.", "caveats": ["The potential feels no long-range field, and it sets where the ions near the interface end up, and so the interface's dipole. Melting eight pairs again in r²SCAN moved their mean barriers by up to 0.7 eV, and the standard errors leave that out.", "A stack has a gap if r²SCAN gives it over 0.3 eV at its one k-point. The others are averaged in, and the mean is unsound if they are the majority.", "The learned potential treated Tb as Y. DFT has Tb with its 4f shell in the core, so the edges leave out any 4f levels.", "By our own rule, a cell is partly crystallised if its cations' strongest Bragg peak is over half a perfect crystal's. Glassy ones have 0.15 to 0.4 of it, and some lie between.", "The hybrid's gaps of these glasses can miss those of real films by about 2 eV either way. Silica's is 9.9 eV against a measured 8.9 (Afanas'ev and Stesmans, 2000)."], "caution": "Some of these results are doubtful; see the notes after them.", "this_stack": {"electron_barrier_ev": 4.015, "hole_barrier_ev": 3.246, "r2scan_gap_at_one_k_point_ev": 0.241}, "mean_of_all_stacks": {"electron_barrier_ev": 3.927, "hole_barrier_ev": 3.334, "percent_with_a_gap": 70.0}, "partly_crystallised": false, "strongest_bragg_peak_of_the_cations": 0.186, "mean_atom_of_the_channel_faces": {"bonds_to_insulator_anions": 2.125, "bonds_to_insulator_cations": 0.0, "bonds_along_the_face": 0.0, "share_with_under_four_bonds": 0.062}, "largest_force_left_ev_angstrom": 0.058, "quench_ps": 13.8, "structure_from_learned_potential": {"lattice_angstrom": [[11.592, 0.0, 0.0], [0.0, 11.592, 0.0], [0.0, 0.0, 32.833]], "sites_fractional": [["Ge", 0.0448, 0.0002, 0.4375], ["Ge", 0.2426, 0.22, 0.4509], ["Ge", 0.9793, 0.5038, 0.4573], ["Ge", 0.2812, 0.805, 0.4379], ["Ge", 0.5436, 0.9978, 0.4533], ["Ge", 0.7633, 0.2992, 0.4574], ["Ge", 0.535, 0.5086, 0.4441], ["Ge", 0.7256, 0.7265, 0.4376], ["Ge", 0.1211, 0.3741, 0.4112], ["Sn", 0.4018, 0.1204, 0.4038], ["Ge", 0.1408, 0.879, 0.3884], ["Sn", 0.3804, 0.6265, 0.4034], ["Ge", 0.6409, 0.3784, 0.3983], ["Sn", 0.8716, 0.135, 0.4093], ["Ge", 0.617, 0.8701, 0.3981], ["Sn", 0.8889, 0.6235, 0.3967], ["Ge", 0.0029, 0.2551, 0.3583], ["Ge", 0.2628, 0.0107, 0.351], ["Ge", 0.008, 0.7577, 0.3509], ["Ge", 0.2429, 0.4943, 0.3592], ["Ge", 0.5112, 0.2595, 0.3544], ["Ge", 0.7494, 0.9991, 0.3575], ["Ge", 0.4994, 0.7508, 0.3525], ["Ge", 0.7529, 0.4998, 0.3519], ["Ge", 0.125, 0.125, 0.3104], ["Ge", 0.375, 0.375, 0.3104], ["Ge", 0.125, 0.625, 0.3104], ["Ge", 0.375, 0.875, 0.3104], ["Ge", 0.625, 0.125, 0.3104], ["Ge", 0.875, 0.375, 0.3104], ["Ge", 0.625, 0.625, 0.3104], ["Ge", 0.875, 0.875, 0.3104], ["Ge", 0.0041, 0.9959, 0.2677], ["Ge", 0.2459, 0.2541, 0.2677], ["Ge", 0.0041, 0.4959, 0.2677], ["Ge", 0.2459, 0.7541, 0.2677], ["Ge", 0.5041, 0.9959, 0.2677], ["Ge", 0.7459, 0.2541, 0.2677], ["Ge", 0.5041, 0.4959, 0.2677], ["Ge", 0.7459, 0.7541, 0.2677], ["Ge", 0.125, 0.375, 0.2221], ["Sn", 0.375, 0.125, 0.2221], ["Ge", 0.125, 0.875, 0.2221], ["Sn", 0.375, 0.625, 0.2221], ["Ge", 0.625, 0.375, 0.2221], ["Sn", 0.875, 0.125, 0.2221], ["Ge", 0.625, 0.875, 0.2221], ["Sn", 0.875, 0.625, 0.2221], ["Ge", 0.0041, 0.2541, 0.1765], ["Ge", 0.2459, 0.9959, 0.1765], ["Ge", 0.0041, 0.7541, 0.1765], ["Ge", 0.2459, 0.4959, 0.1765], ["Ge", 0.5041, 0.2541, 0.1765], ["Ge", 0.7459, 0.9959, 0.1765], ["Ge", 0.5041, 0.7541, 0.1765], ["Ge", 0.7459, 0.4959, 0.1765], ["Ge", 0.125, 0.125, 0.1339], ["Ge", 0.375, 0.375, 0.1339], ["Ge", 0.125, 0.625, 0.1339], ["Ge", 0.375, 0.875, 0.1339], ["Ge", 0.625, 0.125, 0.1339], ["Ge", 0.875, 0.375, 0.1339], ["Ge", 0.625, 0.625, 0.1339], ["Ge", 0.875, 0.875, 0.1339], ["Ge", 0.0037, 0.9962, 0.0912], ["Ge", 0.2453, 0.2553, 0.0897], ["Ge", 0.0011, 0.4987, 0.0911], ["Ge", 0.2523, 0.7414, 0.0915], ["Ge", 0.4999, 0.0039, 0.0891], ["Ge", 0.7517, 0.2484, 0.0911], ["Ge", 0.5034, 0.4957, 0.0878], ["Ge", 0.7493, 0.7519, 0.0881], ["Ge", 0.143, 0.4003, 0.047], ["Sn", 0.3712, 0.132, 0.0394], ["Ge", 0.1195, 0.8596, 0.0512], ["Sn", 0.3354, 0.5841, 0.0393], ["Ge", 0.6391, 0.3709, 0.0448], ["Sn", 0.893, 0.1373, 0.0435], ["Ge", 0.6246, 0.8801, 0.0459], ["Sn", 0.8793, 0.6185, 0.0387], ["Ge", 0.0191, 0.2825, 0.9974], ["Ge", 0.2616, 0.9522, 0.0076], ["Ge", 0.0525, 0.7159, 0.9971], ["Ge", 0.2988, 0.4525, 0.9587], ["Ge", 0.5089, 0.2712, 0.9952], ["Ge", 0.7711, 0.9855, 0.0015], ["Ge", 0.479, 0.752, 0.0104], ["Ge", 0.7816, 0.4536, 0.9921], ["O", 0.8721, 0.6144, 0.6519], ["O", 0.2972, 0.9273, 0.7962], ["O", 0.1332, 0.454, 0.8165], ["O", 0.4615, 0.5436, 0.7645], ["O", 0.9849, 0.7186, 0.945], ["O", 0.6643, 0.5062, 0.5595], ["O", 0.4013, 0.6047, 0.6938], ["Tb", 0.8454, 0.3822, 0.8959], ["O", 0.0682, 0.0964, 0.6953], ["P", 0.3373, 0.0014, 0.7598], ["O", 0.2708, 0.4648, 0.5514], ["Tb", 0.0868, 0.767, 0.5267], ["O", 0.5515, 0.295, 0.7381], ["O", 0.1931, 0.9307, 0.5597], ["P", 0.3833, 0.2469, 0.8817], ["P", 0.207, 0.9334, 0.6077], ["O", 0.7044, 0.4799, 0.8641], ["O", 0.4065, 0.1914, 0.8392], ["P", 0.8043, 0.2369, 0.7998], ["O", 0.0143, 0.907, 0.4793], ["O", 0.5758, 0.168, 0.9598], ["Tb", 0.6877, 0.0139, 0.8229], ["P", 0.4952, 0.6191, 0.7283], ["Tb", 0.2505, 0.4516, 0.683], ["P", 0.8525, 0.1734, 0.5819], ["O", 0.7279, 0.1462, 0.5964], ["O", 0.3617, 0.9373, 0.4423], ["O", 0.8634, 0.1174, 0.7946], ["Tb", 0.4956, 0.3537, 0.8027], ["Tb", 0.1603, 0.0836, 0.916], ["Tb", 0.4173, 0.9918, 0.8604], ["O", 0.0239, 0.9379, 0.8955], ["Tb", 0.2766, 0.5258, 0.8584], ["O", 0.8577, 0.3065, 0.581], ["P", 0.9781, 0.0129, 0.8592], ["O", 0.091, 0.2073, 0.9599], ["O", 0.044, 0.4916, 0.6721], ["O", 0.6049, 0.0716, 0.8898], ["O", 0.19, 0.677, 0.9801], ["O", 0.9841, 0.5228, 0.9058], ["O", 0.6779, 0.6506, 0.8157], ["P", 0.8085, 0.8332, 0.5784], ["O", 0.792, 0.7785, 0.7186], ["O", 0.2661, 0.5477, 0.6234], ["O", 0.8592, 0.5332, 0.8151], ["O", 0.6145, 0.5826, 0.7104], ["O", 0.0353, 0.9708, 0.8192], ["P", 0.5612, 0.5529, 0.5857], ["O", 0.6869, 0.2581, 0.4998], ["Tb", 0.8434, 0.9488, 0.5014], ["O", 0.6018, 0.3118, 0.6677], ["O", 0.1028, 0.2671, 0.7783], ["O", 0.5519, 0.6754, 0.8875], ["O", 0.8217, 0.2969, 0.7584], ["O", 0.69, 0.0241, 0.4726], ["Tb", 0.7127, 0.7202, 0.6603], ["O", 0.4983, 0.1259, 0.6888], ["O", 0.8507, 0.4011, 0.6652], ["O", 0.4537, 0.3932, 0.9675], ["O", 0.0884, 0.4546, 0.5899], ["Tb", 0.648, 0.3264, 0.6019], ["Tb", 0.4969, 0.7033, 0.8178], ["P", 0.1792, 0.373, 0.7818], ["O", 0.8563, 0.3024, 0.8355], ["O", 0.3484, 0.1416, 0.9086], ["O", 0.1561, 0.0875, 0.4622], ["O", 0.9177, 0.9522, 0.7313], ["Tb", 0.007, 0.5605, 0.7765], ["P", 0.0028, 0.6517, 0.9022], ["Tb", 0.2502, 0.1366, 0.6817], ["O", 0.728, 0.9212, 0.5571], ["Tb", 0.6332, 0.1032, 0.5355], ["O", 0.3073, 0.3532, 0.7875], ["O", 0.8273, 0.8594, 0.6234], ["O", 0.4889, 0.4412, 0.5902], ["O", 0.9794, 0.6053, 0.4992], ["P", 0.915, 0.5164, 0.6779], ["O", 0.0838, 0.7128, 0.7867], ["O", 0.7411, 0.2297, 0.9133], ["O", 0.5287, 0.23, 0.5645], ["O", 0.8476, 0.4276, 0.4758], ["O", 0.4572, 0.4967, 0.8451], ["O", 0.8464, 0.985, 0.8613], ["Tb", 0.0383, 0.0943, 0.7623], ["Tb", 0.2929, 0.0009, 0.5061], ["O", 0.1582, 0.4497, 0.7431], ["O", 0.3196, 0.705, 0.8438], ["O", 0.3493, 0.5579, 0.9226], ["O", 0.1766, 0.2964, 0.6582], ["O", 0.2508, 0.0527, 0.6209], ["O", 0.7839, 0.7712, 0.485], ["O", 0.2469, 0.0981, 0.753], ["Tb", 0.4065, 0.3477, 0.5346], ["O", 0.6482, 0.6061, 0.4644], ["P", 0.508, 0.2557, 0.6958], ["O", 0.0891, 0.9077, 0.6269], ["O", 0.1634, 0.648, 0.5671], ["O", 0.5015, 0.7448, 0.7448], ["Tb", 0.2747, 0.7848, 0.9267], ["O", 0.6054, 0.5806, 0.6287], ["O", 0.1931, 0.9459, 0.96], ["O", 0.5494, 0.8888, 0.832], ["O", 0.2355, 0.8114, 0.4892], ["O", 0.3441, 0.9415, 0.7173], ["O", 0.6733, 0.8277, 0.9203], ["O", 0.7624, 0.71, 0.5744], ["P", 0.6635, 0.1317, 0.9257], ["O", 0.4836, 0.0105, 0.5046], ["Tb", 0.4126, 0.7068, 0.6338], ["Tb", 0.0153, 0.3308, 0.6302], ["O", 0.2833, 0.3338, 0.8829], ["Tb", 0.5438, 0.488, 0.9073], ["O", 0.5458, 0.8105, 0.6617], ["O", 0.7065, 0.9378, 0.7608], ["O", 0.5373, 0.7034, 0.9611], ["O", 0.3038, 0.2083, 0.5009], ["O", 0.742, 0.0379, 0.9481], ["Tb", 0.1676, 0.8149, 0.8293], ["O", 0.6701, 0.4487, 0.7898], ["O", 0.8815, 0.5317, 0.7231], ["O", 0.1288, 0.6781, 0.8882], ["P", 0.7929, 0.908, 0.7266], ["O", 0.252, 0.9269, 0.8814], ["O", 0.8664, 0.8788, 0.9856], ["O", 0.3706, 0.8484, 0.9906], ["O", 0.7169, 0.4705, 0.9444], ["O", 0.6746, 0.2068, 0.8088], ["O", 0.2951, 0.8407, 0.619], ["O", 0.8688, 0.1133, 0.5408], ["Tb", 0.8556, 0.8607, 0.9193], ["Tb", 0.9508, 0.9896, 0.6608], ["O", 0.9233, 0.8406, 0.5536], ["O", 0.4762, 0.4338, 0.4841], ["Tb", 0.7853, 0.5999, 0.5186], ["O", 0.386, 0.3054, 0.6884], ["O", 0.4971, 0.3054, 0.893], ["O", 0.9144, 0.7161, 0.877], ["O", 0.7439, 0.9697, 0.6883], ["O", 0.9421, 0.1376, 0.6147], ["O", 0.9018, 0.3635, 0.9725], ["O", 0.4905, 0.6544, 0.571], ["P", 0.7292, 0.5321, 0.8208], ["Tb", 0.5396, 0.9369, 0.7122], ["O", 0.4614, 0.0394, 0.7691], ["P", 0.5577, 0.7704, 0.9193], ["O", 0.0184, 0.1341, 0.8694], ["Tb", 0.7126, 0.4111, 0.7233], ["P", 0.1966, 0.528, 0.5827], ["O", 0.4563, 0.854, 0.9134]]}, "structure_after_r2scan": {"lattice_angstrom": [[11.592, 0.0, 0.0], [0.0, 11.592, 0.0], [0.0, 0.0, 32.833]], "sites_fractional": [["Ge", 0.0349, 0.9977, 0.4359], ["Ge", 0.2307, 0.2173, 0.4491], ["Ge", 0.9664, 0.5015, 0.4544], ["Ge", 0.2729, 0.8016, 0.4385], ["Ge", 0.5218, 0.0003, 0.4515], ["Ge", 0.7541, 0.2957, 0.4547], ["Ge", 0.5264, 0.508, 0.443], ["Ge", 0.7154, 0.7275, 0.437], ["Ge", 0.113, 0.371, 0.4104], ["Sn", 0.396, 0.1325, 0.4026], ["Ge", 0.1379, 0.88, 0.3881], ["Sn", 0.3751, 0.6274, 0.4029], ["Ge", 0.6355, 0.3805, 0.3976], ["Sn", 0.8659, 0.1338, 0.4082], ["Ge", 0.6064, 0.8712, 0.3986], ["Sn", 0.8804, 0.6287, 0.3964], ["Ge", 0.9991, 0.2529, 0.3572], ["Ge", 0.263, 0.0109, 0.3512], ["Ge", 0.0072, 0.7569, 0.3504], ["Ge", 0.2399, 0.4927, 0.3586], ["Ge", 0.5107, 0.2614, 0.3527], ["Ge", 0.7443, 0.9957, 0.3571], ["Ge", 0.4973, 0.7492, 0.3517], ["Ge", 0.751, 0.4991, 0.3513], ["Ge", 0.125, 0.125, 0.3104], ["Ge", 0.375, 0.375, 0.3104], ["Ge", 0.125, 0.625, 0.3104], ["Ge", 0.375, 0.875, 0.3104], ["Ge", 0.625, 0.125, 0.3104], ["Ge", 0.875, 0.375, 0.3104], ["Ge", 0.625, 0.625, 0.3104], ["Ge", 0.875, 0.875, 0.3104], ["Ge", 0.0041, 0.9959, 0.2677], ["Ge", 0.2459, 0.2541, 0.2677], ["Ge", 0.0041, 0.4959, 0.2677], ["Ge", 0.2459, 0.7541, 0.2677], ["Ge", 0.5041, 0.9959, 0.2677], ["Ge", 0.7459, 0.2541, 0.2677], ["Ge", 0.5041, 0.4959, 0.2677], ["Ge", 0.7459, 0.7541, 0.2677], ["Ge", 0.125, 0.375, 0.2221], ["Sn", 0.375, 0.125, 0.2221], ["Ge", 0.125, 0.875, 0.2221], ["Sn", 0.375, 0.625, 0.2221], ["Ge", 0.625, 0.375, 0.2221], ["Sn", 0.875, 0.125, 0.2221], ["Ge", 0.625, 0.875, 0.2221], ["Sn", 0.875, 0.625, 0.2221], ["Ge", 0.0041, 0.2541, 0.1765], ["Ge", 0.2459, 0.9959, 0.1765], ["Ge", 0.0041, 0.7541, 0.1765], ["Ge", 0.2459, 0.4959, 0.1765], ["Ge", 0.5041, 0.2541, 0.1765], ["Ge", 0.7459, 0.9959, 0.1765], ["Ge", 0.5041, 0.7541, 0.1765], ["Ge", 0.7459, 0.4959, 0.1765], ["Ge", 0.125, 0.125, 0.1339], ["Ge", 0.375, 0.375, 0.1339], ["Ge", 0.125, 0.625, 0.1339], ["Ge", 0.375, 0.875, 0.1339], ["Ge", 0.625, 0.125, 0.1339], ["Ge", 0.875, 0.375, 0.1339], ["Ge", 0.625, 0.625, 0.1339], ["Ge", 0.875, 0.875, 0.1339], ["Ge", 0.0009, 0.9983, 0.0918], ["Ge", 0.2456, 0.2551, 0.09], ["Ge", 0.0009, 0.4985, 0.0916], ["Ge", 0.2493, 0.7457, 0.0931], ["Ge", 0.5001, 0.0027, 0.0891], ["Ge", 0.7488, 0.251, 0.0913], ["Ge", 0.498, 0.4956, 0.0866], ["Ge", 0.7489, 0.7519, 0.0886], ["Ge", 0.1456, 0.403, 0.0481], ["Sn", 0.3707, 0.1316, 0.0386], ["Ge", 0.1207, 0.8655, 0.0526], ["Sn", 0.3136, 0.5869, 0.0394], ["Ge", 0.6351, 0.3718, 0.044], ["Sn", 0.889, 0.1384, 0.0436], ["Ge", 0.6196, 0.8742, 0.0456], ["Sn", 0.8782, 0.6191, 0.0392], ["Ge", 0.0185, 0.2839, 0.9995], ["Ge", 0.2599, 0.9523, 0.0079], ["Ge", 0.0591, 0.7144, 0.003], ["Ge", 0.2905, 0.4263, 0.9505], ["Ge", 0.5082, 0.2689, 0.9948], ["Ge", 0.7673, 0.9842, 0.0031], ["Ge", 0.4703, 0.7469, 0.011], ["Ge", 0.78, 0.4544, 0.9939], ["O", 0.8655, 0.6183, 0.6531], ["O", 0.2855, 0.9305, 0.7971], ["O", 0.1152, 0.4605, 0.8206], ["O", 0.4566, 0.5558, 0.7655], ["O", 0.0067, 0.7262, 0.9492], ["O", 0.6492, 0.509, 0.5592], ["O", 0.3913, 0.6141, 0.6948], ["Tb", 0.8435, 0.3889, 0.8975], ["O", 0.0541, 0.1111, 0.6944], ["P", 0.3259, 0.004, 0.7605], ["O", 0.2518, 0.463, 0.5536], ["Tb", 0.0699, 0.7649, 0.5252], ["O", 0.5388, 0.3021, 0.7405], ["O", 0.1761, 0.9312, 0.56], ["P", 0.3846, 0.2481, 0.8839], ["P", 0.1906, 0.9349, 0.6077], ["O", 0.6997, 0.4854, 0.8661], ["O", 0.39, 0.194, 0.8408], ["P", 0.7958, 0.2427, 0.8007], ["O", 0.0, 0.9049, 0.4771], ["O", 0.5776, 0.1658, 0.9604], ["Tb", 0.6887, 0.0177, 0.8244], ["P", 0.4873, 0.629, 0.7284], ["Tb", 0.2381, 0.4596, 0.6845], ["P", 0.8361, 0.1776, 0.5813], ["O", 0.7131, 0.1478, 0.5965], ["O", 0.3578, 0.929, 0.4453], ["O", 0.8551, 0.1228, 0.7964], ["Tb", 0.4964, 0.3553, 0.8076], ["Tb", 0.1621, 0.0836, 0.918], ["Tb", 0.4153, 0.9952, 0.8587], ["O", 0.0286, 0.9338, 0.8936], ["Tb", 0.2761, 0.5318, 0.8565], ["O", 0.8396, 0.3108, 0.5817], ["P", 0.9771, 0.0159, 0.8602], ["O", 0.0898, 0.2066, 0.9621], ["O", 0.0324, 0.493, 0.6772], ["O", 0.6086, 0.0746, 0.8902], ["O", 0.1989, 0.6591, 0.9906], ["O", 0.9891, 0.5235, 0.9136], ["O", 0.6794, 0.6574, 0.8173], ["P", 0.7946, 0.839, 0.577], ["O", 0.7757, 0.7954, 0.7141], ["O", 0.2504, 0.5539, 0.6244], ["O", 0.8577, 0.5366, 0.8191], ["O", 0.6052, 0.5912, 0.7099], ["O", 0.0311, 0.9804, 0.819], ["P", 0.5452, 0.556, 0.5847], ["O", 0.6737, 0.2584, 0.4966], ["Tb", 0.8285, 0.9534, 0.499], ["O", 0.5871, 0.3179, 0.6695], ["O", 0.105, 0.2714, 0.7825], ["O", 0.5525, 0.6815, 0.8875], ["O", 0.8133, 0.3006, 0.759], ["O", 0.6709, 0.0217, 0.4705], ["Tb", 0.7023, 0.7241, 0.6565], ["O", 0.4807, 0.1341, 0.6911], ["O", 0.8382, 0.4065, 0.668], ["O", 0.449, 0.3841, 0.9649], ["O", 0.0713, 0.4574, 0.5934], ["Tb", 0.6333, 0.3294, 0.6024], ["Tb", 0.4957, 0.7075, 0.818], ["P", 0.172, 0.3824, 0.7873], ["O", 0.8478, 0.3074, 0.8364], ["O", 0.3551, 0.1454, 0.9122], ["O", 0.1462, 0.0846, 0.4607], ["O", 0.9095, 0.9588, 0.7323], ["Tb", 0.9991, 0.5665, 0.7771], ["P", 0.009, 0.651, 0.9076], ["Tb", 0.2409, 0.1428, 0.6812], ["O", 0.7123, 0.923, 0.5549], ["Tb", 0.6195, 0.1066, 0.5338], ["O", 0.2994, 0.3765, 0.7987], ["O", 0.8105, 0.8695, 0.622], ["O", 0.4727, 0.4451, 0.5901], ["O", 0.9685, 0.6006, 0.4971], ["P", 0.9035, 0.5215, 0.6804], ["O", 0.0807, 0.7167, 0.7888], ["O", 0.7441, 0.2319, 0.9156], ["O", 0.5156, 0.2353, 0.5641], ["O", 0.8383, 0.4231, 0.4731], ["O", 0.4595, 0.5074, 0.8459], ["O", 0.8463, 0.9865, 0.8636], ["Tb", 0.0293, 0.1042, 0.7622], ["Tb", 0.2791, 0.0002, 0.5061], ["O", 0.1566, 0.4555, 0.7475], ["O", 0.3187, 0.715, 0.8479], ["O", 0.3423, 0.5513, 0.922], ["O", 0.1684, 0.3035, 0.6584], ["O", 0.2343, 0.0546, 0.621], ["O", 0.7728, 0.771, 0.485], ["O", 0.2342, 0.0989, 0.7524], ["Tb", 0.3905, 0.3502, 0.5337], ["O", 0.6399, 0.6053, 0.4634], ["P", 0.4939, 0.2635, 0.6982], ["O", 0.0739, 0.9094, 0.6276], ["O", 0.1447, 0.6475, 0.5675], ["O", 0.4959, 0.7551, 0.7444], ["Tb", 0.2804, 0.7842, 0.9262], ["O", 0.5887, 0.5857, 0.6279], ["O", 0.187, 0.9407, 0.9609], ["O", 0.5489, 0.892, 0.8319], ["O", 0.2212, 0.8084, 0.4892], ["O", 0.3355, 0.9428, 0.7186], ["O", 0.6753, 0.8241, 0.9254], ["O", 0.7514, 0.714, 0.5748], ["P", 0.6674, 0.132, 0.9267], ["O", 0.4678, 0.0194, 0.5042], ["Tb", 0.4008, 0.7112, 0.6334], ["Tb", 0.0007, 0.3298, 0.6332], ["O", 0.2874, 0.3395, 0.8906], ["Tb", 0.5403, 0.4956, 0.9095], ["O", 0.5352, 0.8182, 0.6608], ["O", 0.6973, 0.946, 0.7608], ["O", 0.5257, 0.7002, 0.9602], ["O", 0.2865, 0.2126, 0.4996], ["O", 0.7452, 0.0379, 0.9489], ["Tb", 0.1591, 0.8211, 0.8323], ["O", 0.6672, 0.4556, 0.7917], ["O", 0.8666, 0.541, 0.7251], ["O", 0.1309, 0.6765, 0.8897], ["P", 0.7829, 0.9224, 0.7258], ["O", 0.255, 0.9307, 0.8837], ["O", 0.8668, 0.8795, 0.9884], ["O", 0.3678, 0.8494, 0.9904], ["O", 0.716, 0.4737, 0.946], ["O", 0.6661, 0.2121, 0.8099], ["O", 0.2797, 0.8435, 0.6192], ["O", 0.8512, 0.1188, 0.54], ["Tb", 0.8593, 0.8618, 0.9223], ["Tb", 0.9368, 0.9977, 0.6606], ["O", 0.9095, 0.8475, 0.5528], ["O", 0.4649, 0.438, 0.4837], ["Tb", 0.7731, 0.5983, 0.5174], ["O", 0.3728, 0.3154, 0.6915], ["O", 0.5012, 0.3093, 0.888], ["O", 0.9144, 0.7111, 0.8838], ["O", 0.7382, 0.995, 0.6894], ["O", 0.9285, 0.1416, 0.6133], ["O", 0.8989, 0.3633, 0.9751], ["O", 0.4754, 0.6576, 0.5698], ["P", 0.7271, 0.5378, 0.823], ["Tb", 0.531, 0.9407, 0.7127], ["O", 0.4479, 0.0445, 0.7714], ["P", 0.5575, 0.7731, 0.9205], ["O", 0.0157, 0.1355, 0.8731], ["Tb", 0.7, 0.4182, 0.7241], ["P", 0.1793, 0.5297, 0.5843], ["O", 0.4603, 0.861, 0.9141]]}, "definitions": "The barrier for holes is the channel's valence edge less the insulator's, and that for electrons is the insulator's conduction edge less the channel's. By our own rule, the glass's valence edge passes over one filled level for every 20 anions, which in oxides usually puts it 0.2 to 0.7 eV under the highest, and with nitrogen can put it further. Its conduction edge passes over up to as many empty levels that are spread over fewer than ten atoms.", "notes_on_the_results": {"caveats": ["The channel has next to no gap in this calculation, and any that the real one has would lower the barrier for electrons."]}, "run_times": ["r²SCAN and HSE06 on the channel's crystal in our DFT code (8 atoms): 55 s on 16 vCPUs (Intel Xeon).", "melt, quench and vibrations of the glass with PET-MAD, 6 runs (104 atoms): 1,727 to 1,852 s each on 4 vCPUs (AMD EPYC).", "r²SCAN relaxation of the glass in our DFT code, 6 runs (104 atoms): 229 to 888 s each on 16 vCPUs (AMD EPYC, Intel Xeon).", "levels of the glass in our DFT code, once with HSE06 and twice with dielectric-dependent PBE0, 6 runs (104 atoms): 313 to 579 s each on 16 vCPUs (Intel Xeon).", "melt and quench of the insulator on the channel with PET-MAD, 10 runs (237 atoms): 518 to 1,222 s each on 16 vCPUs (AMD EPYC, Intel Xeon).", "r²SCAN relaxation of the stack in our DFT code, 10 runs (237 atoms): 330 to 985 s each on 16 vCPUs (AMD EPYC, Intel Xeon)."]}